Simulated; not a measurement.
{"formula": "RbUBS4", "space_group": "P2_1/m", "property": "effective masses", "method": {"name": "r²SCAN without spin–orbit coupling or phonons, as the bare bands' conductivity masses, averaged over each edge's carriers at 300 K", "program": "The DFT code and BoltzTraP2 26.3.1"}, "notes": ["A carrier's mass is the harmonic mean over directions.", "The distance to the next band is the least at one k-point, among the states within 0.1 eV of the edge.", "A density-of-states mass is that of one band with both spins which would hold as many carriers.", "The moments are held in their order, which a real crystal may have lost at 300 K. Another order, even of nearly the same energy, can halve or double a heavy mass.", "Values are capped at 50 mₑ. A heavier mass is only rough, and the interpolation's noise can make it far too light.", "In reality an actinide's 5f bands are much changed by spin–orbit coupling and by correlation, which are left out, so the figures for any edge that is made of them are only a rough guide.", "Coordinates of k are in the reciprocal axes of the conventional cell.", "The remaining notes are on the crystal's structure and ground state.", "A partly filled 5f shell has several states in r²SCAN, and a calculation can end in one that is up to 0.1 eV per atom above the lowest, with another gap and another ranking of the magnetic orders.", "The ground state's moments on uranium are the spins alone, without the orbital moments that spin–orbit coupling brings. The real moments on uranium, and their order, may be quite different, or they may vanish.", "r²SCAN puts the filled 5f levels of uranium too high and the empty ones too low, so the real gap may be much wider than r²SCAN's.", "r²SCAN can choose the wrong magnetic order, or give one to a crystal that really has none."], "caution": "Some of these results are doubtful; see the notes after them.", "values": {"electron_mass_mₑ": 4.4, "electron_masses_by_direction_mₑ": {"along a": 2.4, "along b": 3.8, "normal to the ab plane": "over 50"}, "electron_density_of_states_mass_mₑ": 3.4, "effective_density_of_conduction_states_at_300_K_per_cm3": 1.6e+20, "conduction_bottom_at": "zone-boundary point k = (0, 0, 0.5)", "distance_to_the_next_conduction_band_of_its_spin_eV": 0.1, "distance_to_the_conduction_bottom_of_the_other_spin_eV": 0.86, "hole_mass_mₑ": 9.8, "hole_masses_by_direction_mₑ": {"along b": 3.8, "at 11° from [10−1]": 38, "at 12° from [101]": "over 50"}, "hole_density_of_states_mass_mₑ": 10, "effective_density_of_valence_states_at_300_K_per_cm3": 8.2e+20, "valence_top_at": "near k = (0.24, 0, 0.06)", "distance_to_the_next_valence_band_of_its_spin_eV": 0.0, "distance_to_the_valence_top_of_the_other_spin_eV": 0.56}, "structure": {"cell": {"a": 6.056, "b": 6.359, "c": 9.057, "beta": 109.59}, "sites": [["Rb", "2e", 0.2106, 0.25, 0.4371], ["U", "2e", 0.6901, 0.25, 0.948], ["B", "2e", 0.1287, 0.25, 0.83], ["S", "2e", 0.1624, 0.25, 0.0534], ["S", "2e", 0.8072, 0.25, 0.6902], ["S", "4f", 0.2944, 0.0067, 0.7928]], "relaxed_in": "r²SCAN", "starting_structure": "a calculated one from the Alexandria database"}, "ground_state": {"method": "r²SCAN", "program": "dft", "energy_above_hull_meV_per_atom": 0, "magnetic_order": "ferromagnetic", "kind_of_order_is_decided_in_this_method": false}, "notes_on_the_results": {"notes": ["Electrons, whose edge lies at the zone-boundary point k = (0, 0, 0.5): 2.43 mₑ along a, 3.82 along b and 230 normal to the ab plane, with a harmonic mean of 4.43. Their density-of-states mass, that of one band with both spins which would hold as many carriers as all their valleys do, is 3.38 mₑ. At the edge's own wavevector, the next band of its spin lies 0.15 eV higher. Among the states within 0.1 eV of the edge, that vertical distance falls to about 0.10 eV. The other spin's edge lies about 0.86 eV higher.", "Holes, whose edge lies at a point near k = (0.24, 0, 0.06): 3.78 mₑ along b, 37.7 at 11° from [10−1] and 67 at 12° from [101], with a harmonic mean of 9.80. Their density-of-states mass, that of one band with both spins which would hold as many carriers as all their valleys do, is 10.3 mₑ. At the edge's own wavevector, the next band of its spin lies 0.04 eV lower. Among the states within 0.1 eV of the edge, that vertical distance falls to zero. The other spin's edge lies about 0.56 eV lower.", "HSE06 puts the conduction bottom at Γ, so the electrons' masses may differ from these.", "HSE06 puts the valence top at Γ, so the holes' masses may differ from these.", "The gap of these bands, 0.66 eV, is well under HSE06's, 2.08, so their edges may be other states than the real ones, or have other shapes.", "The interpolation failed our checks on a uniform k-mesh of 180 points, so these masses are from one of 420, with any finer points near the band edges.", "The remaining notes are on the crystal's structure and ground state.", "The magnetic order is undecided, since the lowest states are too close to rank with confidence."], "on_the_method": {"known_error": "We have no test on magnets or on bands as narrow as its electrons' and holes', whose masses depend strongly on the functional, and whose real carriers often hop as small polarons."}}, "run_times": {"this_property": ["r²SCAN single point with band energies, 12 runs (14 atoms, 120 k-points, spin-polarised): from 15 s (bands at 1 k-point) to 1.8 min (bands at 776 k-points) on 16 vCPUs (Intel Xeon), summing to 8.8 min.", "BoltzTraP2, band interpolation and Boltzmann transport, 2 runs (14 atoms, 8 bands): 8 s (569 irreducible k-points) and 33 s (1,607 irreducible k-points) on 4 vCPUs (AMD EPYC).", "Together these used 2.4 vCPU-hours."]}}